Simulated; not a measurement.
{"formula": "IrF3", "space_group": "R-3c", "property": "Bader charges", "method": {"name": "r²SCAN, with Bader's analysis of the density", "program": "our DFT code", "known_error": "In our tests on over 100 crystals, our DFT code's and VASP's mean charges of an element differed by 0.01 e in the median, and by about 0.3 e at most, in perchlorates, where our DFT code's match a calculation with all the electrons."}, "notes": ["A Bader charge is not an oxidation state: in a salt it's usually smaller, and in an alloy it also counts how the atoms share the space.", "Our own script averages the atoms' charges, and gives any maximum of the density on a bond between two like atoms of a non-metal or metalloid to those atoms.", "The values leave out spin–orbit coupling.", "The remaining notes are on the crystal's structure and ground state.", "In our tests on compounds of Rh, Ir, Pd, Pt or Au with oxygen or a halogen, the gap in r²SCAN was typically 30 to 50% narrower than HSE06's, which may itself be too wide."], "structure": {"cell": {"a": 4.942, "c": 13.718}, "sites": [["Ir", "6b", 0, 0, 0], ["F", "18e", 0.3302, 0, 0.25]], "relaxed_in": "r²SCAN", "starting_structure": "a measured one from the Crystallography Open Database"}, "values": {"mean_charges_e": {"Ir": 1.79, "F": -0.6}, "mean_basin_volumes_Å3": {"Ir": 13.6, "F": 11.6}}, "ground_state": {"method": "r²SCAN", "program": "our DFT code", "energy_above_hull_meV_per_atom": 0, "magnetic_order": "none"}, "run_times": {"this_property": ["Our DFT code, r²SCAN single point with Bader charges (8 atoms, 432 k-points): 7 s on 4 vCPUs (AMD EPYC)."]}}